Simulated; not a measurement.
{"formula": "LaAu6Zn6", "space_group": "Immm", "property": "Mössbauer parameters", "of": {"nucleus": "197Au"}, "method": {"name": "r²SCAN", "program": "dft", "known_error": "Those of linear gold(I) were 11 to 38% too small, and those of square-planar gold(III) up to 1.9 mm/s off, most of all where the measured one is near zero."}, "notes": ["Spin–orbit coupling is left out, which can move the gradients at and beside Au. In our tests it moved some heavy elements' by next to nothing, and Bi's in Bi₂Se₃ by over half.", "The line was fitted to shifts from −1.47 to +2.45 mm/s, so one outside that range may be further off."], "caution": "Some of these results are doubtful; see the notes after them.", "structure": {"cell": {"a": 5.18, "b": 9.033, "c": 9.547}, "sites": [["La", "2a", 0, 0, 0], ["Au", "4g", 0, 0.3399, 0], ["Au", "4i", 0, 0, 0.3459], ["Au", "4j", 0.5, 0, 0.1847], ["Zn", "4h", 0, 0.2576, 0.5], ["Zn", "8k", 0.25, 0.25, 0.25]], "relaxed_in": "r²SCAN", "starting_structure": "a calculated one from the Open Quantum Materials Database"}, "values": {"sites": {"Au1": {"isomer_shift_mm_per_s": null, "quadrupole_splitting_mm_per_s": 1.05, "Vzz_1e21_V_per_m2": 9.87, "asymmetry": 0.04, "Vzz_axis": "along b (towards a neighbouring Au)"}, "Au2": {"isomer_shift_mm_per_s": null, "quadrupole_splitting_mm_per_s": 0.94, "Vzz_1e21_V_per_m2": 8.88, "asymmetry": 0.11, "Vzz_axis": "along a"}, "Au3": {"isomer_shift_mm_per_s": null, "quadrupole_splitting_mm_per_s": -1.68, "Vzz_1e21_V_per_m2": -15.6, "asymmetry": 0.32, "Vzz_axis": "along b"}}}, "ground_state": {"method": "r²SCAN", "program": "dft", "energy_above_hull_meV_per_atom": 14, "magnetic_order": "none"}, "notes_on_the_results": {"notes": ["The parameters are for atoms at rest. Velocities are for the γ ray of 77.3 keV. The splitting has the sign of eQVzz, for the ground level's tabulated quadrupole moment Q of +547 mb (Stone, IAEA, INDC(NDS)-0833, 2021). A site's number counts its element's sites in the structure's order.", "At Au1 the isomer shift comes out as +3.06 mm/s.", "At Au2 the isomer shift comes out as +1.98 mm/s.", "At Au2, a coarser mesh of k-points changes the quadrupole splitting by 0.08 mm/s.", "At Au3 the isomer shift comes out as +3.69 mm/s.", "At Au3, a coarser mesh of k-points changes the quadrupole splitting by 0.09 mm/s.", "By Löwdin's projections in the DFT code, Au1's d orbitals hold 9.75 electrons, and dxy + dx²−y² − (dxz + dyz)/2 − dz² is +0.03, with z along the axis of Vzz; Au2's d orbitals hold 9.76 electrons, and dxy + dx²−y² − (dxz + dyz)/2 − dz² is −0.03, with z along the axis of Vzz; Au3's d orbitals hold 9.72 electrons, and dxy + dx²−y² − (dxz + dyz)/2 − dz² is +0.02, with z along the axis of Vzz. These counts move charge from anions to cations, so they compare only between sites with like neighbours, and to about 0.03 electron. A positive imbalance makes Vzz more positive, but uneven p orbitals, which aren't counted, often outweigh it.", "The isomer shift is against a source in Pt, from the density at the nucleus by a straight line that is fitted to the measured shifts of 12 sites. It misses those by nearly a fifth of their range, so the shift isn't given as a value."]}, "run_times": {"this_property": ["r²SCAN single point with electric field gradients (13 atoms, 864 k-points): 72 s on 4 vCPUs (Intel Xeon).", "r²SCAN single point with electric field gradients on a coarser k-mesh as a check (13 atoms, 500 k-points): 84 s on 4 vCPUs (Intel Xeon).", "r²SCAN single point (13 atoms, 500 k-points): 19 s on 16 vCPUs (AMD EPYC).", "Together these used 15 vCPU-minutes."]}}